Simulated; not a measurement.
{"formula": "GaAlN2", "space_group": "P3m1", "property": "barrier to an ion's migration", "of": {"ion": "N", "charge": -3, "mechanism": "vacancy", "path": "the easiest"}, "method": {"name": "HSE06 in a supercell, on paths from nudged elastic bands in the learned potential PET-MAD", "program": "The DFT code, with UPET 0.3.1 and ASE 3.30 for the paths", "known_error": "In our tests on 21 barriers of charged defects in insulators, nearly all of them vacancies, HSE06 missed the measured one by 0.16 eV on average and was too low in 17, where r²SCAN missed by 0.13 eV; none of those had a charge of over 2, for which supercells err more; the highest of those barriers is about 2.7 eV."}, "notes": ["The barrier is the least energy, above the lowest form of one isolated vacancy, at which the hops that were found join into an endless path. The energy to make the vacancy, its binding to other defects, and zero-point motion are left out.", "The potential's own figures come from structures that the learned potential PET-MAD relaxed and DFT didn't. The potential was trained on r²SCAN, and has no notion of charge.", "HSE06 samples the supercell's whole zone with one special k-point.", "An element's sites are numbered in the order in which the structure lists them.", "The search follows a limited number of forms and hops, and can miss a lower path.", "Fixed settings of the search for hops, unless a run says otherwise: BFGS relaxes the defect's forms to 0.015 eV/Å or for 150 steps, whichever comes first. Each hop is first relaxed halfway along, in up to 5 of the roomiest ways past the atoms in between. Only hops that may bear on a barrier, and a few more, get a band, by one of those ways. Another way gets one only if its middle lies below that band's top, so a lower way can be missed. A band starts with 5 to 9 images between its ends, and has springs of 1 eV/Å² and the improved tangent. FIRE moves it to 0.3 eV/Å or for 25 steps, and then, with its top image climbing and looser limits for the others, to 0.04 eV/Å or for 80 steps. A band that passes a resting place is split there. A top image that hasn't settled is then moved on its own, by BFGS. A hop is given up if its ends relax to other places, if over 0.12 eV/Å is left on its top image, or if an atom jumps over 2.2 Å between images. In a larger cell BFGS relaxes each form and saddle to 0.01 eV/Å or for 110 steps, with a saddle kept from moving along its unstable mode, or along its band if none is found. It counts as lost there if its fastest atom's distance to one of its 4 nearest neighbours changes by over 0.3 Å. Any band still running 120 minutes into the search is stopped, and so is any relaxation at 180 minutes.", "Fixed settings of the denser bands in PET-MAD: up to 12 hops that still have no saddle, and may decide the easiest path or the barrier that was asked for, get such bands from two starts, and keep the lower. Those have 7 to 35 images between their ends, whatever number the run has set, and springs of 5 eV/Å². FIRE moves them whole for up to 250 steps, and only then do their top images climb, by BFGS. They are given up 220 minutes into the search, and in this potential the search's other two limits on time are 180 minutes longer than usual.", "Fixed settings of DFT's correction of a hop: it takes up to 10 quasi-Newton steps, which start from the potential's force constants and move no atom over 0.2 Å. They end once the next is predicted to change the energy by under 0.02 eV, or 0.06 after the last that is allowed, and that change is added. A saddle whose first forces reach 0.15 eV/Å (rms) is also tested by a step off it, if any step is left. HSE06 takes its own such steps after the semilocal functional's, from that one's geometry and force constants wherever it has settled the cell.", "The remaining notes are on the crystal's structure and ground state.", "The gap in r²SCAN is typically 20 to 30% too narrow, by our tests."], "caution": "Some of these results are doubtful; see the notes after them.", "structure": {"cell": {"a": 3.143, "c": 5.093}, "sites": [["Ga", "1a", 0, 0, 0], ["Al", "1b", "1/3", "2/3", 0.498], ["N", "1a", 0, 0, 0.3851], ["N", "1b", "1/3", "2/3", 0.8698]], "relaxed_in": "r²SCAN", "starting_structure": "a calculated one from the Materials Project"}, "values": {"barrier_eV": 2.94, "path_crosses_the_crystal": "in the ab plane", "hops_calculated_in_DFT": [{"between": "N2 and N2", "length_Å": 3.14, "direction": "along a", "saddle_above_the_lowest_form_eV": 2.94}, {"between": "N2 and N1", "length_Å": 3.06, "saddle_above_the_lowest_form_eV": 3.58}], "neighbours_of_the_moving_ion": {"at_the_limiting_saddle": "1 Ga at 1.84 Å, 2 more Ga at 2.22 to 2.25 Å and 2 Al at 2.32 Å", "nearest_other_atom_there": "N at 2.59 Å", "nearest_Ga_there_had_they_not_moved": "1.59 Å", "nearest_Ga_when_it_is_on_its_lattice_site": "3 at 1.93 Å"}, "by_the_learned_potential_alone": {"barrier_without_size_correction_eV": 4.39, "energies_along_the_limiting_hop_without_size_correction_eV": [0.0, 1.19, 2.99, 4.39, 3.08, 1.23, 0.0], "limiting_hop_bows_by_Å": 0.5}}, "ground_state": {"method": "r²SCAN", "program": "dft", "energy_above_hull_meV_per_atom": 8, "magnetic_order": "none"}, "notes_on_the_results": {"notes": ["The supercell has 72 atoms and repeats every 9.4 Å, with the crystal's lattice held. The vacancy is made by removing N³⁻, against a uniform background charge, so no polaron goes with it. A real vacancy may take a lower charge than that. The lattice is r²SCAN's, and HSE06's own could give another barrier. The potential has no notion of charge, so its own energies may be those of another charge.", "As the potential relaxes it in this supercell, without DFT, the vacancy is lowest at N2. It is 1.26 eV higher at N1.", "The barrier isn't corrected for the strain between the defect and its periodic copies, which is often worth 0.1 eV. The potential's correction, from a cell of 216 atoms (13.9 Å), wasn't applied, since the potential misses HSE06's energy for a form or saddle here by over 0.2 eV. With the larger cell's energies, the potential's own barrier would go from 4.39 to 4.19 eV. No elastic band was run there, and its forms and saddles were only relaxed again, so one of them may have turned into another. By a sum over point charges, the charge's interaction with its copies makes the barrier too high by about 2.1 eV divided by the static permittivity, which wasn't calculated.", "For comparison, r²SCAN by the DFT code puts the limiting saddle 2.86 eV above the same form of the vacancy, in the same supercell, where HSE06 has 2.94.", "On the vacancy and the saddle as r²SCAN had relaxed them, HSE06 found forces of 0.11 and 0.08 eV/Å (rms), for which the change from relaxing, under 0.02 eV, was only estimated.", "Of 6 candidate hops, the potential has a finished band for 4. The search dropped 2 of the 6 beforehand, for lying over about 8 eV halfway or for sliding to another resting place. With no correction for the cell's size, it has the limiting hop's top at 4.39 eV. The lowest hops that this calculation left to the potential are one from N1 to N1, of 3.14 Å along a, with its top at 6.02 eV; one from N2 to N1, of 3.19 Å, at 6.02 eV.", "HSE06's barrier was sought only for the easiest path. In the semilocal functional, the easiest path takes 2.86 eV, and joining hops into one network in all three directions takes 3.59 eV, by a calculation that rests partly on structures which only the potential relaxed.", "The potential's own barrier is rough, as any over 3 eV is, since a potential learns few cells that are so squeezed.", "In the supercell the potential has 4.39 eV for the saddle that limits its own easiest path, and on the same structures, with no atom moved, a second potential, PET-OMat, has 3.69 eV."]}, "run_times": {"this_property": ["HSE06 single point (4 atoms, 75 k-points): 4 s on 16 vCPUs (AMD EPYC).", "r²SCAN single point, 3 runs: from 3 s (4 atoms, 75 k-points) to 17 s (71 atoms, 1 k-point, charged cell) on 4 vCPUs, summing to 37 s.", "The learned potential PET-MAD, relaxations and nudged elastic bands for a vacancy's hops, then single points of the smaller cell in PET-OMat (71 atoms, at least 4 paths, minima and saddles relaxed again with 215 atoms): 7.4 min on 16 vCPUs (AMD EPYC).", "The learned potential PET-MAD, finite-difference Hessian to precondition DFT's steps, 3 runs (71 atoms): 55 to 98 s each on 4 vCPUs (AMD EPYC), summing to 4.1 min.", "r²SCAN single point, 17 runs (71 atoms, 1 k-point, charged cell): 13 to 18 s each on 4 vCPUs (AMD EPYC), summing to 4.4 min.", "HSE06 single point, 3 runs (71 atoms, 1 k-point, charged cell): 22 to 27 s each on 16 vCPUs (AMD EPYC), summing to 76 s.", "Together these used 2.9 vCPU-hours."]}}